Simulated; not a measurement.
{"title": "Diffusion of Ti through Hf, by vacancies", "series": ["Guests in Hf, on the host's site", "Ti in elemental metals, on the host's site"], "method": "Plane-wave PAW DFT in our DFT code, in a neutral periodic cell of the ideal crystal, of fixed size, at 0 K, with no zero-point energy or spin–orbit coupling. The learned potential PET-MAD-S 1.6 proposed starting structures, and gives none of the values. r²SCAN relaxed them with quicker settings: a 2×2×2 k-mesh, a smearing of 0.2 eV, coarser grids, larger cores for a host's late metals, and plane waves that fade out around 390 eV. r²SCAN's energies are single points at those structures, on a 5×5×5 mesh (interpolated from a coarser one) with that cutoff at 390 eV and a search for lower electronic and magnetic states, and are extrapolated from a smearing of 0.1 eV to none. PBEsol, RPBE and optB86b-vdW gave single points on the coarse mesh, with spin only where r²SCAN has moments and with those structures stretched to each one's own lattice, and take r²SCAN's correction for the mesh.", "search": "The potential found 8 forms and tried 35 paths between them. r²SCAN then made 9 relaxations, screened the saddles that could matter by single points, and made 6 climbing-image elastic bands, from bent starts. No saddle's vibrations were calculated. The search allows one vacancy, within 5.7 Å of the guest, and at most one host atom on a wrong site, so it leaves out clusters of vacancies. This is diffusion through the perfect lattice, while in a real film grain boundaries are often much faster.", "definitions": "The migration barrier is the highest saddle of the lowest path found on which the guest can travel without end, over the defect's lowest form. The pair has to travel as a whole, so the vacancy must also get round the guest, or leave it and come back. A binding energy is positive where the two attract. The activation energies are the highest saddle over the lone guest on its site, with and without the cost of making the vacancy, and hold at low temperature while few guests are paired. But where a vacancy costs less than the binding energy, most guests on these sites are paired in equilibrium, so the one with equilibrium vacancies counts from the pair, and equals the migration barrier. Clusters aren't allowed for. A guest that prefers another sort of site has to pay that difference too. A removed host atom joins the host. A relaxation volume is by how much the defect would swell the crystal at a fixed shape (which the bulk modulus also assumes), and directions are on the conventional cell's three axes.", "known_errors": "Against measurements, the main method's activation energies were 7% off on average (0.23 eV, and at worst 32% too low, for Pt in Pt) for self-diffusion in 9 metals, and 6% off on average (0.22 eV, and at worst 17% too high, for Al in Zr) for 14 solutes in Ni, W, Ti and Zr. Differences between guests in one host were off by 0.28 eV, which is 74% of their mean size, and 10 of the 11 over 0.3 eV had the right sign. That misses our mark for the differences. The barrier wasn't checked apart from the other terms. In tests, a final mesh 1.6 times as dense moved 9 barriers by 0.01 eV on average (0.4% of their size, and 0.03 eV at most), and 21 vacancies' formation energies by 0.03 eV on average (1.4% of their size, and 0.13 eV at most). Cells of twice the size moved 14 barriers by 0.09 eV on average (3.0% of their size, and 0.39 eV at most), and 12 vacancies' formation energies by 0.07 eV on average (2.3% of their size, and 0.29 eV at most). VASP in our DFT code's place moved 7 barriers by 0.01 eV on average (0.3% of their size, and 0.02 eV at most), and 4 vacancies' formation energies by 0.01 eV on average (0.3% of their size, and 0.02 eV at most). The search can miss a lower path or form. Of 53 routes that a test searched again, twice as hard and with other potentials, 4 ended with a saddle or a resting form over 0.1 eV lower, and 2 with one that much higher, by up to 23% of the barrier. Binding energies are less sure in proportion. The denser mesh moved 7 of them by 0.03 eV on average (9% of their size, and 0.06 eV at most), and the larger cells moved 10 by 0.04 eV (10%, and 0.14 eV at most).", "host": {"name": "Hf", "structure": "hexagonal close-packed", "space_group": "P6_3/mmc (194)", "r²SCAN lattice constants, Å": [3.199, 3.199, 5.047], "r²SCAN bulk modulus, GPa": 110, "supercell": "96 sites, at least 12.79 Å from their images"}, "values": {"migration barrier, eV": {"r²SCAN": 0.92, "PBEsol": 0.99, "RPBE": 0.92, "optB86b-vdW": 0.99}, "vacancy's formation energy, eV": {"r²SCAN": 2.52, "PBEsol": 2.35, "RPBE": 2.24, "optB86b-vdW": 2.32}, "activation energy with equilibrium vacancies, eV": {"r²SCAN": 3.43, "PBEsol": 3.33, "RPBE": 3.16, "optB86b-vdW": 3.3}, "binding energy of the lowest pair, eV": {"r²SCAN": 0.01, "PBEsol": 0.01, "RPBE": 0.01, "optB86b-vdW": 0.01}, "activation energy at a fixed concentration of vacancies, eV": {"r²SCAN": 0.91, "PBEsol": 0.98, "RPBE": 0.91, "optB86b-vdW": 0.98}, "r²SCAN binding energy of a pair 5.54 Å apart, partly with the quicker settings, eV": -0.01, "the path's highest hop that moves the guest": {"in which": "the guest moves 3.19 Å", "its top over the lowest pair, eV": {"r²SCAN": 0.92, "PBEsol": 1.0, "RPBE": 0.92, "optB86b-vdW": 0.99}}, "directions": "That barrier is for travel in all three dimensions.", "agreement": "r²SCAN, PBEsol, RPBE and optB86b-vdW put the migration barrier from 0.92 to 0.99 eV, a spread of 8% of r²SCAN's value."}, "rates": {"about": "Each is log₁₀ of a rate in s⁻¹, as ν exp(−E/kT) with that functional's energy. ν is 2.9 THz, the frequency in a sine-shaped well of the limiting hop's r²SCAN height, length and mass. That leaves out the entropy and the number of equivalent hops, which can add two or more decades, and an error of 0.1 eV is 0.75 decades at 400 °C.", "one pair's passages over the highest saddle": {"100 °C": {"r²SCAN": 0.1, "PBEsol": -0.9, "RPBE": 0.0, "optB86b-vdW": -0.8}, "400 °C": {"r²SCAN": 5.6, "PBEsol": 5.1, "RPBE": 5.6, "optB86b-vdW": 5.1}, "800 °C": {"r²SCAN": 8.1, "PBEsol": 7.8, "RPBE": 8.1, "optB86b-vdW": 7.8}}, "one guest atom's, with equilibrium vacancies": {"100 °C": {"r²SCAN": -33.9, "PBEsol": -32.5, "RPBE": -30.2, "optB86b-vdW": -32.1}, "400 °C": {"r²SCAN": -13.2, "PBEsol": -12.5, "RPBE": -11.2, "optB86b-vdW": -12.2}, "800 °C": {"r²SCAN": -3.7, "PBEsol": -3.2, "RPBE": -2.4, "optB86b-vdW": -3.0}}}, "the lowest form, in r²SCAN": {"form": "The guest is on a site of Hf, 0.02 Å from its centre. Empty site: Hf (4.5 Å from the guest).", "guest's nearest atoms' distances, Å": {"Hf": [3.07, 3.07, 3.08, 3.09, 3.1, 3.1, 3.16, 3.16, 3.17, 3.17, 3.19, 3.19]}, "guest's moment, μB": 0.0, "relaxation volume, Å³": -13.1, "atoms around the guest (x y z from it, Å)": "Hf -0.02 1.78 2.50; Hf 1.53 -0.91 2.50; Hf -0.01 1.81 -2.49; Hf 1.57 -0.92 -2.49; Hf -1.59 -0.92 -2.49; Hf -1.59 -0.92 2.50; Hf 1.58 2.73 0.03; Hf 3.16 0.00 0.03; Hf 1.55 -2.76 0.00; Hf -1.61 2.73 0.00; Hf -3.19 -0.01 0.00; Hf -1.60 -2.76 0.00"}, "the highest saddle, in r²SCAN": {"on a hop in which": "the guest moves 3.19 Å", "guest's nearest atoms' distances, Å": {"Hf": [2.84, 2.84, 2.85, 2.85, 3.5, 3.5, 3.52, 3.52]}, "guest's moment, μB": 1.27, "relaxation volume, Å³": -10.7, "atoms around the guest (x y z from it, Å)": "Hf -0.82 2.38 1.31; Hf -2.47 -0.50 1.31; Hf 2.49 0.47 -1.31; Hf 0.82 -2.40 -1.30; Hf 0.84 3.15 -1.25; Hf 2.33 2.29 1.26; Hf -2.32 -2.32 -1.25; Hf -0.83 -3.18 1.26"}, "path": {"about": "Energies here are r²SCAN's with the quicker settings, over form A, which is the lowest with the final ones. These hops can be repeated without end, and each round advances the guest by 2.52 Å along [0 0 1] on average.", "forms": {"A": {"energy, eV": 0.0, "form": "The guest is on a site of Hf, 0.02 Å from its centre. Empty site: Hf (4.5 Å from the guest)."}, "B": {"energy, eV": 0.02, "form": "The guest is on a site of Hf, 0.08 Å from its centre. Empty site: Hf (3.2 Å from the guest)."}, "C": {"energy, eV": 0.04, "form": "The guest is on a site of Hf, 0.04 Å from its centre. Empty site: Hf (3.2 Å from the guest)."}}, "hops": [{"from": "B", "to": "C", "in which": "an atom of Hf moves 2.99 Å", "top, eV": 0.87}, {"from": "C", "to": "C", "in which": "the guest moves 3.19 Å", "top, eV": 0.91}, {"from": "C", "to": "B", "in which": "an atom of Hf moves 2.99 Å", "top, eV": 0.87}]}, "run_times": ["r²SCAN relaxation of the perfect supercell, in our DFT code (96 atoms): 105 s on 16 vCPUs (AMD EPYC).", "r²SCAN single points at the full cutoff, on the fine mesh with a search for lower electronic states, and on the coarse mesh, in our DFT code, 2 runs (95 to 96 atoms): 1,105 to 1,167 s each on 32 vCPUs (AMD EPYC).", "single points in PBEsol, RPBE, optB86b-vdW, in our DFT code, 2 runs (95 to 96 atoms): 333 to 343 s each on 8 vCPUs (AMD EPYC).", "relaxations of a reference crystal or molecule in each functional, in our DFT code, 4 runs (2 atoms): 6 to 14 s each on 8 vCPUs (AMD EPYC).", "a search for forms and paths with the learned potential PET-MAD-S 1.6, which only proposes structures (95 atoms): 277 s on 8 vCPUs (AMD EPYC).", "a stretch of the search for the lowest path, which is many r²SCAN relaxations and elastic bands, in our DFT code (95 atoms): 775 s on one H100.", "r²SCAN single points at the full cutoff, on the fine mesh with a search for lower electronic states, and on the coarse mesh, in our DFT code, 7 runs (95 to 96 atoms): 43 to 88 s each on one H100.", "single points in PBEsol, RPBE, optB86b-vdW, in our DFT code, 2 runs (95 to 96 atoms): 14 to 157 s each on one H100.", "a search for single sites' forms with the learned potential PET-MAD-S 1.6, which only proposes structures, 2 runs (95 to 96 atoms): 50 to 109 s each on 4 vCPUs (AMD EPYC).", "r²SCAN relaxations of one site, in our DFT code, 2 runs (95 to 96 atoms): 364 to 686 s each on 8 vCPUs (AMD EPYC, Intel Xeon)."]}